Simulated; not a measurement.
{"series": "Rh(cyclo[CH2CHCHCHCHCH])* → Rh* + cyclo[CH2CHCHCHCHCH]*, on the clean faces of conductors", "what_changes": "the face", "about": "These values are gathered from the members' own records, and the series may have further members that aren't given here. A pair of members is compared in the methods that have both. The methods disagree on it if two put it in opposite orders, each by more than any stated margin, and it's otherwise too close to tell if one is within that margin. Signs are counted likewise. A percentage is null where the mean size is within the margin. Agreement between methods doesn't show that they're right.", "quantities": [{"quantity": "the reaction's energy, in eV", "methods_and_checks": ["Plane-wave PAW DFT. rev-vdW-DF2 made the structures and vibrations, from starts that learned potentials proposed, and r²SCAN+rVV10, optB88-vdW and RPBE are single points on those structures. optB88-vdW is close kin to rev-vdW-DF2, so their agreement shows little, and RPBE has no dispersion, so it binds large fragments too weakly. A star marks what is adsorbed. Each fragment is alone in its cell on a clean face, where a film that grows is crowded and rough. Energies are electronic, with no zero-point energy unless they say so. Against 9 binding energies of H, O and small molecules on Ru, Rh and Ir, derived from measurements, the mean absolute error was 0.33 eV (29% of the mean size) in rev-vdW-DF2, 0.49 (43%) in r²SCAN+rVV10, 0.33 (29%) in optB88-vdW and 0.29 (25%) in RPBE. In rev-vdW-DF2, all of them were too strong. RPBE's error is mostly that of NH₃ and two alkanes, which it binds too weakly or not at all. In rev-vdW-DF2, 7 differences between them of over 0.2 eV (0.61 on average) were 25% off, and 100% had the right sign. So rev-vdW-DF2 missed our pass mark (0.2 eV and 25%, with differences under 50% off and 85% right in sign). Trends between faces are barely tested. No measured case had a halogen, a precursor or a large ligand, or was on Mo or a compound. In all 26 whole reactions that were checked against tabulated enthalpies (of metal halides, carbonyls and RuO₄), all four methods put the way from the gaseous precursor to the film too far uphill, by a mean 1.6 to 1.9 eV a molecule (47% to 57% of the mean size). Their spread doesn't show this error, and how it's shared among the steps is unknown."], "members": [{"member": "Rh(100)", "note": "Rh(cyclo[CH2CHCHCHCHCH])* is 0.23 eV higher in rev-vdW-DF2 in the lowest pose found with no bond past the usual limit.", "rev-vdW-DF2": -0.18, "r²SCAN+rVV10": -0.13, "optB88-vdW": -0.21, "RPBE": -0.29}, {"member": "Rh(111)", "rev-vdW-DF2": -0.04, "r²SCAN+rVV10": -0.05, "optB88-vdW": -0.01, "RPBE": 0.1}, {"member": "Rh(211)", "note": "Rh(cyclo[CH2CHCHCHCHCH])* has a ring that lies on the slab, and holds its Rh by only one carbon, so it's well on the way to splitting.", "rev-vdW-DF2": 0.07, "r²SCAN+rVV10": 0.1, "optB88-vdW": 0.05, "RPBE": 0.08}], "agreement": {"margin": 0.05, "all methods but RPBE": {"on_each_member's_sign": {"agree": 1, "disagree": 0, "too_close_to_tell": 2}, "on_each_pair's_order": {"agree": 3, "disagree": 0}}, "all methods": {"on_each_member's_sign": {"agree": 1, "disagree": 0, "too_close_to_tell": 2}, "on_each_pair's_order": {"agree": 2, "disagree": 0, "too_close_to_tell": 1}}, "r²SCAN+rVV10 against rev-vdW-DF2": {"on_each_member's_sign": {"agree": 2, "disagree": 0, "too_close_to_tell": 1}, "on_each_pair's_order": {"agree": 3, "disagree": 0}, "mean_difference": 0.0233, "mean_absolute_difference_as_percent_of_the_mean_size": 31.0, "mean_absolute_difference_in_changes_between_members_as_percent_of_their_mean_size": 24.0}, "optB88-vdW against rev-vdW-DF2": {"on_each_member's_sign": {"agree": 1, "disagree": 0, "too_close_to_tell": 2}, "on_each_pair's_order": {"agree": 3, "disagree": 0}, "mean_difference": -0.00667, "mean_absolute_difference_as_percent_of_the_mean_size": 27.6, "mean_absolute_difference_in_changes_between_members_as_percent_of_their_mean_size": 24.0}, "RPBE against rev-vdW-DF2": {"on_each_member's_sign": {"agree": 2, "disagree": 0, "too_close_to_tell": 1}, "on_each_pair's_order": {"agree": 2, "disagree": 0, "too_close_to_tell": 1}, "mean_difference": 0.0133, "mean_absolute_difference_as_percent_of_the_mean_size": 89.7, "mean_absolute_difference_in_changes_between_members_as_percent_of_their_mean_size": 100.0}}}, {"quantity": "the barrier, as the rise from the reactants to the highest of them, the top and the products, in eV", "methods_and_checks": ["Plane-wave PAW DFT. rev-vdW-DF2 made the structures and vibrations, from starts that learned potentials proposed, and r²SCAN+rVV10, optB88-vdW and RPBE are single points on those structures. optB88-vdW is close kin to rev-vdW-DF2, so their agreement shows little, and RPBE has no dispersion, so it binds large fragments too weakly. A star marks what is adsorbed. Each fragment is alone in its cell on a clean face, where a film that grows is crowded and rough. Energies are electronic, with no zero-point energy unless they say so. Against 15 barriers of small molecules on Ru, Rh, Ir and NiAl, derived from measurements (three are those of functionals that match molecular beams, one of them RPBE), the mean absolute error was 0.41 eV (46% of the mean size) in rev-vdW-DF2, 0.50 (55%) in r²SCAN+rVV10, 0.35 (39%) in optB88-vdW and 0.16 (18%) in RPBE. On average rev-vdW-DF2 put the 7 from the gas 0.56 eV (77%) too low, the 5 splittings on the surface 0.29 eV (31%) too low and the 3 recombinations 0.28 eV (22%) too high. In rev-vdW-DF2, 29 differences between them of over 0.2 eV (0.87 on average) were 58% off, and 86% had the right sign. So rev-vdW-DF2 missed our pass mark (0.2 eV and 25%, with differences under 50% off and 85% right in sign). RPBE met it. Trends between faces are barely tested. No measured case had a halogen, a precursor or a large ligand, or was on Mo or a silicide. In all 26 whole reactions that were checked against tabulated enthalpies (of metal halides, carbonyls and RuO₄), all four methods put the way from the gaseous precursor to the film too far uphill, by a mean 1.6 to 1.9 eV a molecule (47% to 57% of the mean size). Their spread doesn't show this error, and how it's shared among the steps is unknown."], "members": [{"member": "Rh(100)", "note": "The Rh–C distance is already 2.61 Å in the minimum before this saddle, as such a bond is stretched in the reactant too. Rh(cyclo[CH2CHCHCHCHCH])* is 0.23 eV higher in rev-vdW-DF2 in the lowest pose found with no bond past the usual limit.", "rev-vdW-DF2": 0.28, "r²SCAN+rVV10": 0.3, "optB88-vdW": 0.25, "RPBE": 0.24}, {"member": "Rh(111)", "note": "The reactants are still whole on both sides of this saddle, so it only changes how they're bound.", "rev-vdW-DF2": 0.8, "r²SCAN+rVV10": 0.88, "optB88-vdW": 0.79, "RPBE": 0.73}, {"member": "Rh(211)", "note": "The Rh–C distance is already 2.55 Å in the minimum before this saddle, which is past what counts as a bond. Rh(cyclo[CH2CHCHCHCHCH])* has a ring that lies on the slab, and holds its Rh by only one carbon, so it's well on the way to splitting.", "rev-vdW-DF2": 0.62, "r²SCAN+rVV10": 0.65, "optB88-vdW": 0.59, "RPBE": 0.61}], "agreement": {"margin": 0.05, "all methods but RPBE": {"on_each_member's_sign": {"agree": 3, "disagree": 0}, "on_each_pair's_order": {"agree": 3, "disagree": 0}}, "all methods": {"on_each_member's_sign": {"agree": 3, "disagree": 0}, "on_each_pair's_order": {"agree": 3, "disagree": 0}}, "r²SCAN+rVV10 against rev-vdW-DF2": {"on_each_member's_sign": {"agree": 3, "disagree": 0}, "on_each_pair's_order": {"agree": 3, "disagree": 0}, "mean_difference": 0.0433, "mean_absolute_difference_as_percent_of_the_mean_size": 7.6, "mean_absolute_difference_in_changes_between_members_as_percent_of_their_mean_size": 11.5}, "optB88-vdW against rev-vdW-DF2": {"on_each_member's_sign": {"agree": 3, "disagree": 0}, "on_each_pair's_order": {"agree": 3, "disagree": 0}, "mean_difference": -0.0233, "mean_absolute_difference_as_percent_of_the_mean_size": 4.1, "mean_absolute_difference_in_changes_between_members_as_percent_of_their_mean_size": 3.8}, "RPBE against rev-vdW-DF2": {"on_each_member's_sign": {"agree": 3, "disagree": 0}, "on_each_pair's_order": {"agree": 3, "disagree": 0}, "mean_difference": -0.04, "mean_absolute_difference_as_percent_of_the_mean_size": 7.1, "mean_absolute_difference_in_changes_between_members_as_percent_of_their_mean_size": 11.5}}}]}